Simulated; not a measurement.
{"material": "Mo(110) on Na₂O(111) (antifluorite structure)", "family": "metal films on oxides and halides", "design": {"metal": "Mo(110)", "substrate": "Na2O(111)"}, "interface": "Mo(110) on Na₂O(111) (antifluorite structure)", "metal_structure": "bcc", "model": "A clean film on a clean face, at 0 K. It is strained to a common cell with at least six of its atoms to a layer, and never to a smaller one or a multiple of that, even where the two lattices match, so it usually meets the face at many different sites. The work of adhesion is the work to part them, or twice the metal's surface energy if that is less. The contact angle follows from it by the Young–Dupré equation.", "method": "r²SCAN+rVV10 with PAW, in the DFT code. The learned potential PET-MAD searched for the face's reconstruction and the film's placing, and DFT relaxed the lowest that it found, with the ceramic's lower half held and the film's outer layers rigid. There is no dipole correction. Each material's crystal, the ceramic's surface energy and the metal's were calculated once beforehand, and aren't among this design's timed runs. The crystals are from the DFT code, and a surface energy whose method isn't given above is from the DFT code.", "check_against_measurements": {"summary": "The work of adhesion was compared with published wetting, mostly read at second hand (Harding 1970, Ogino 1973, Li 1992, Gladkikh 2015, and others). Nearly all is of liquid drops, whose works were divided by 0.78, the median ratio of the liquids' measured tensions to the calculated surface energies. On 46 pairs, changes were 0.73 J/m² off, against 0.84 for predicting none, but changes of substrate alone were no better than predicting none, and Fe, Co and Ni on silica came out about 1 J/m² too low. So the least change is supported only for a change of metal. A single contact angle, fitted to all pairs, does better, at 0.60. Pairs that reacted in the laboratory were left out, though some are allowed here, such as Ti on MgO. The angle was not scored, and the height and the barrier are unchecked. Three pairs that were found later, on Y₂O₃ and BaTiO₃, were missed by 0.4 to 0.6 J/m², and leave those figures nearly as they are. Only 16 of the listed crystals were compared, so the rest are unchecked, as are films of Sb, Bi and compounds.", "properties": {"work of adhesion": {"bar": "missed, with an error in a change of 0.73 J/m² where at most 0.45 was allowed, and 73% of signs right where 80% were needed", "least_change_taken_as_resolved": "0.8 J/m²"}}, "failed": {"a work of adhesion's change between two substrates": "an error in a change of 0.68 J/m², against a bar of 0.45 and 0.60 for predicting no change"}}, "work_of_adhesion_J_per_m2": 0.58, "work_to_part_J_per_m2": 0.58, "work_to_part_before_sides_relax_J_per_m2": 0.61, "work_to_part_by_PET_MAD_J_per_m2": 0.39, "given_back_as_sides_relax_J_per_m2": {"film": 0.01, "ceramic": 0.01}, "contact_angle_degrees": 146, "metal_surface_energy_J_per_m2": 3.37, "ceramic_surface_energy_mean_of_both_faces_J_per_m2": 0.49, "first_layer_above_highest_ceramic_atom_angstrom": 3.01, "first_layer_to_nearest_ceramic_atom": {"Mo–Na": {"least_angstrom": 3.13, "mean_angstrom": 3.35, "film_atoms": 15, "film_atoms_near_the_least": 10, "near_means_within_angstrom": 0.35}, "Mo–O": {"least_angstrom": 3.85, "mean_angstrom": 4.15, "film_atoms": 15, "film_atoms_near_the_least": 9, "near_means_within_angstrom": 0.35}}, "in_the_top_angstrom_of_a_cell_of_the_bare_face": "1 Na and 1 O", "area_angstrom2": 103.9, "film_principal_strains": [0.0061, -0.0142], "angle_as_laid_between_film_shortest_in_plane_bond_and_face_shortest_repeat_degrees": 4.7, "k_mesh": [3, 3, 1], "electron_barrier_with_HSE06_edges_eV": 2.41, "ceramic_HSE06_gap_on_its_mesh_eV": 3.55, "barrier_range_over_the_middle_atoms_eV": 0.08, "barrier_definition": "The bulk's HSE06 conduction edge, lined up on the electrostatic potential at the slab's middle atoms, less the slab's r²SCAN+rVV10 Fermi level. The range is the span of those atoms' line-ups. That span is between single sites of a thin, relaxed slab, and isn't the mean's error. In 173 test designs the innermost atoms alone moved the mean by at most about 0.25 eV.", "crystals": ["Na₂O is indexed in Fm-3m, with a = 5.478 Å, as DFT relaxed it. It started from the Crystallography Open Database's entry 1010876, which PET-MAD relaxed first."], "structure_relaxed_by_PET_MAD": {"cell_angstrom": [[-7.747, 6.709, 0.0], [-7.747, -6.709, 0.0], [0.0, 0.0, 28.903]], "elements": ["Na", "Na", "Na", "Na", "Na", "Na", "Na", "Na", "O", "O", "O", "O", "O", "O", "O", "O", "Na", "Na", "Na", "Na", "Na", "Na", "Na", "Na", "Na", "Na", "Na", "Na", "Na", "Na", "Na", "Na", "O", "O", "O", "O", "O", "O", "O", "O", "Na", "Na", "Na", "Na", "Na", "Na", "Na", "Na", "Na", "Na", "Na", "Na", "Na", "Na", "Na", "Na", "O", "O", "O", "O", "O", "O", "O", "O", "Na", "Na", "Na", "Na", "Na", "Na", "Na", "Na", "Mo", "Mo", "Mo", "Mo", "Mo", "Mo", "Mo", "Mo", "Mo", "Mo", "Mo", "Mo", "Mo", "Mo", "Mo", "Mo", "Mo", "Mo", "Mo", "Mo", "Mo", "Mo", "Mo", "Mo", "Mo", "Mo", "Mo", "Mo", "Mo", "Mo", "Mo", "Mo", "Mo", "Mo", "Mo", "Mo", "Mo", "Mo", "Mo", "Mo", "Mo", "Mo", "Mo", "Mo", "Mo", "Mo", "Mo", "Mo", "Mo", "Mo", "Mo", "Mo", "Mo", "Mo", "Mo", "Mo", "Mo", "Mo", "Mo", "Mo"], "positions_angstrom": [[-7.748, 2.235, 5.5], [-13.558, -1.12, 5.5], [-5.812, -1.12, 5.5], [-3.875, 2.235, 5.5], [-9.685, -1.12, 5.5], [-1.938, -1.12, 5.5], [-7.748, -4.474, 5.5], [-11.622, 2.235, 5.5], [-9.685, 1.116, 6.307], [-7.748, 4.471, 6.307], [-7.748, -2.238, 6.307], [-5.812, 1.116, 6.307], [-11.622, -2.238, 6.307], [-3.875, -2.238, 6.307], [-1.938, 1.116, 6.307], [-13.558, 1.116, 6.307], [-11.622, -0.002, 7.095], [-9.685, 3.353, 7.095], [-9.685, -3.356, 7.095], [-7.748, -0.002, 7.095], [-5.812, 3.353, 7.095], [-5.812, -3.356, 7.095], [-3.875, -0.002, 7.095], [-7.748, 6.707, 7.095], [-9.684, 1.118, 8.681], [-7.747, 4.472, 8.681], [-7.747, -2.237, 8.681], [-5.81, 1.118, 8.681], [-11.62, -2.237, 8.681], [-3.874, -2.237, 8.681], [-1.937, 1.118, 8.681], [-13.557, 1.118, 8.681], [-11.62, 0.0, 9.472], [-9.684, 3.354, 9.472], [-9.684, -3.354, 9.472], [-7.747, -0.0, 9.472], [-5.81, 3.354, 9.472], [-5.81, -3.354, 9.472], [-3.873, 0.0, 9.472], [0.0, 0.0, 9.472], [-7.749, 2.234, 10.288], [-13.56, -1.118, 10.287], [-5.809, -1.12, 10.292], [-3.875, 2.228, 10.29], [-9.684, -1.117, 10.286], [-1.94, -1.122, 10.289], [-7.745, -4.477, 10.29], [-11.621, 2.236, 10.291], [-11.626, -0.003, 11.913], [-9.682, 3.358, 11.917], [-9.691, -3.359, 11.892], [-7.745, 0.001, 11.914], [-5.805, 3.352, 11.897], [-5.815, -3.352, 11.916], [-3.871, -0.005, 11.913], [-0.013, -0.009, 11.91], [-7.74, 2.235, 12.605], [-13.563, -1.126, 12.607], [-5.812, -1.118, 12.62], [-3.874, 2.235, 12.625], [-9.689, -1.123, 12.601], [-1.94, -1.118, 12.622], [-7.76, -4.474, 12.616], [-11.629, 2.234, 12.605], [-9.69, 1.118, 13.581], [-7.714, 4.452, 13.585], [-7.783, -2.251, 13.572], [-5.791, 1.127, 13.566], [-11.616, -2.26, 13.585], [-3.873, -2.237, 13.587], [-1.944, 1.136, 13.572], [-13.59, 1.107, 13.566], [-12.998, -2.641, 16.76], [-16.097, -2.642, 16.793], [-17.635, -4.885, 16.794], [-19.18, -7.097, 16.762], [-17.629, -0.396, 16.746], [-19.172, -2.644, 16.808], [-20.707, -4.887, 16.778], [-14.528, -0.398, 16.753], [-19.185, 1.836, 16.718], [-20.732, -0.395, 16.755], [-22.257, -2.642, 16.778], [-23.805, -4.874, 16.732], [-14.552, -4.876, 16.761], [-23.829, -0.391, 16.76], [-25.369, -2.639, 16.75], [-11.436, -2.641, 18.898], [-14.532, -2.637, 18.914], [-16.081, -4.876, 18.929], [-17.634, -7.114, 18.921], [-16.087, -0.396, 18.913], [-17.634, -2.634, 18.928], [-19.185, -4.879, 18.937], [-20.734, -7.113, 18.919], [-17.636, 1.834, 18.902], [-19.184, -0.393, 18.914], [-20.736, -2.637, 18.922], [-22.288, -4.877, 18.917], [-20.729, 1.834, 18.91], [-22.281, -0.401, 18.918], [-23.835, -2.64, 18.904], [-12.989, -2.636, 21.18], [-16.088, -2.636, 21.18], [-17.637, -4.872, 21.18], [-19.187, -7.108, 21.18], [-17.637, -0.4, 21.18], [-19.187, -2.636, 21.18], [-20.736, -4.872, 21.18], [-14.539, -0.4, 21.18], [-19.187, 1.837, 21.18], [-20.736, -0.4, 21.18], [-22.285, -2.636, 21.18], [-23.835, -4.872, 21.18], [-14.539, -4.872, 21.18], [-23.835, -0.4, 21.18], [-25.384, -2.636, 21.18], [-11.44, -2.636, 23.403], [-14.539, -2.636, 23.403], [-16.088, -4.872, 23.403], [-17.637, -7.109, 23.403], [-16.088, -0.4, 23.403], [-17.637, -2.636, 23.403], [-19.187, -4.872, 23.403], [-20.736, -7.109, 23.403], [-17.637, 1.837, 23.403], [-19.187, -0.4, 23.403], [-20.736, -2.636, 23.403], [-22.285, -4.872, 23.403], [-20.736, 1.837, 23.403], [-22.285, -0.4, 23.403], [-23.835, -2.636, 23.403]]}, "structure_relaxed_by_DFT": {"cell_angstrom": [[-7.747, 6.709, 0.0], [-7.747, -6.709, 0.0], [0.0, 0.0, 28.903]], "elements": ["Na", "Na", "Na", "Na", "Na", "Na", "Na", "Na", "O", "O", "O", "O", "O", "O", "O", "O", "Na", "Na", "Na", "Na", "Na", "Na", "Na", "Na", "Na", "Na", "Na", "Na", "Na", "Na", "Na", "Na", "O", "O", "O", "O", "O", "O", "O", "O", "Na", "Na", "Na", "Na", "Na", "Na", "Na", "Na", "Na", "Na", "Na", "Na", "Na", "Na", "Na", "Na", "O", "O", "O", "O", "O", "O", "O", "O", "Na", "Na", "Na", "Na", "Na", "Na", "Na", "Na", "Mo", "Mo", "Mo", "Mo", "Mo", "Mo", "Mo", "Mo", "Mo", "Mo", "Mo", "Mo", "Mo", "Mo", "Mo", "Mo", "Mo", "Mo", "Mo", "Mo", "Mo", "Mo", "Mo", "Mo", "Mo", "Mo", "Mo", "Mo", "Mo", "Mo", "Mo", "Mo", "Mo", "Mo", "Mo", "Mo", "Mo", "Mo", "Mo", "Mo", "Mo", "Mo", "Mo", "Mo", "Mo", "Mo", "Mo", "Mo", "Mo", "Mo", "Mo", "Mo", "Mo", "Mo", "Mo", "Mo", "Mo", "Mo", "Mo", "Mo"], "positions_angstrom": [[-7.748, 2.235, 5.5], [-13.558, -1.12, 5.5], [-5.812, -1.12, 5.5], [-3.875, 2.235, 5.5], [-9.685, -1.12, 5.5], [-1.938, -1.12, 5.5], [-7.748, -4.474, 5.5], [-11.622, 2.235, 5.5], [-9.685, 1.116, 6.307], [-7.748, 4.471, 6.307], [-7.748, -2.238, 6.307], [-5.812, 1.116, 6.307], [-11.622, -2.238, 6.307], [-3.875, -2.238, 6.307], [-1.938, 1.116, 6.307], [-13.558, 1.116, 6.307], [-11.622, -0.002, 7.095], [-9.685, 3.353, 7.095], [-9.685, -3.356, 7.095], [-7.748, -0.002, 7.095], [-5.812, 3.353, 7.095], [-5.812, -3.356, 7.095], [-3.875, -0.002, 7.095], [-7.748, 6.707, 7.095], [-9.684, 1.118, 8.681], [-7.747, 4.472, 8.681], [-7.747, -2.237, 8.681], [-5.81, 1.118, 8.681], [-11.62, -2.237, 8.681], [-3.874, -2.237, 8.681], [-1.937, 1.118, 8.681], [-13.557, 1.118, 8.681], [-11.62, 0.0, 9.472], [-9.684, 3.354, 9.472], [-9.684, -3.354, 9.472], [-7.747, 0.0, 9.472], [-5.81, 3.354, 9.472], [-5.81, -3.354, 9.472], [-3.873, 0.0, 9.472], [0.0, 0.0, 9.472], [-7.748, 2.237, 10.251], [-13.559, -1.117, 10.25], [-5.808, -1.12, 10.251], [-3.874, 2.235, 10.251], [-9.683, -1.116, 10.25], [-1.938, -1.122, 10.252], [-7.746, -4.473, 10.251], [-11.62, 2.238, 10.25], [-11.625, -0.002, 11.866], [-9.682, 3.355, 11.878], [-9.686, -3.354, 11.859], [-7.736, -0.002, 11.866], [-5.806, 3.355, 11.864], [-5.814, -3.354, 11.873], [-3.869, 0.001, 11.867], [-0.011, -0.0, 11.867], [-7.735, 2.235, 12.601], [-13.562, -1.12, 12.604], [-5.805, -1.114, 12.608], [-3.869, 2.237, 12.618], [-9.682, -1.124, 12.602], [-1.939, -1.111, 12.611], [-7.759, -4.473, 12.61], [-11.625, 2.234, 12.594], [-9.674, 1.098, 13.473], [-7.725, 4.477, 13.482], [-7.769, -2.239, 13.489], [-5.791, 1.124, 13.478], [-11.612, -2.244, 13.493], [-3.882, -2.225, 13.477], [-1.945, 1.133, 13.48], [-13.578, 1.109, 13.475], [-13.004, -2.639, 16.515], [-16.102, -2.639, 16.559], [-17.645, -4.873, 16.55], [-19.18, -7.106, 16.502], [-17.63, -0.404, 16.463], [-19.177, -2.64, 16.573], [-20.706, -4.874, 16.53], [-14.524, -0.4, 16.486], [-19.194, 1.832, 16.441], [-20.742, -0.402, 16.472], [-22.26, -2.639, 16.538], [-23.803, -4.876, 16.463], [-14.569, -4.874, 16.495], [-23.841, -0.398, 16.496], [-25.374, -2.638, 16.502], [-11.437, -2.647, 18.636], [-14.535, -2.638, 18.653], [-16.086, -4.88, 18.659], [-17.635, -7.119, 18.648], [-16.085, -0.391, 18.636], [-17.634, -2.627, 18.67], [-19.184, -4.88, 18.668], [-20.733, -7.115, 18.645], [-17.634, 1.832, 18.621], [-19.184, -0.386, 18.634], [-20.734, -2.631, 18.664], [-22.282, -4.879, 18.645], [-20.734, 1.831, 18.63], [-22.284, -0.398, 18.641], [-23.833, -2.643, 18.643], [-12.986, -2.638, 20.881], [-16.085, -2.638, 20.881], [-17.634, -4.874, 20.881], [-19.184, -7.111, 20.881], [-17.634, -0.402, 20.881], [-19.184, -2.638, 20.881], [-20.733, -4.874, 20.881], [-14.536, -0.402, 20.881], [-19.184, 1.835, 20.881], [-20.733, -0.402, 20.881], [-22.283, -2.638, 20.881], [-23.832, -4.874, 20.881], [-14.536, -4.874, 20.881], [-23.832, -0.402, 20.881], [-25.381, -2.638, 20.881], [-11.437, -2.638, 23.104], [-14.536, -2.638, 23.104], [-16.085, -4.874, 23.104], [-17.634, -7.111, 23.104], [-16.085, -0.402, 23.104], [-17.634, -2.638, 23.104], [-19.184, -4.874, 23.104], [-20.733, -7.111, 23.104], [-17.634, 1.834, 23.104], [-19.184, -0.402, 23.104], [-20.733, -2.638, 23.104], [-22.283, -4.874, 23.104], [-20.733, 1.834, 23.104], [-22.283, -0.402, 23.104], [-23.832, -2.638, 23.104]]}, "run_times": ["search of a film's placings with PET-MAD (132 atoms): 69 s on 16 vCPUs (AMD EPYC).", "r²SCAN+rVV10 relaxation of a slab, 5 runs (60 to 132 atoms): 43 to 610 s each on 16 vCPUs (AMD EPYC, Intel Xeon).", "r²SCAN+rVV10 relaxation of a joined cell (132 atoms): 969 s on 16 vCPUs (Intel Xeon).", "r²SCAN+rVV10 relaxation of a bare slab, 2 runs (72 atoms): 58 to 129 s each on 16 vCPUs (AMD EPYC).", "r²SCAN+rVV10 relaxation of a bare film in the DFT code, 2 runs (60 atoms): 192 to 245 s each on 16 vCPUs (AMD EPYC).", "r²SCAN+rVV10 single point of a crystal (3 atoms): 3 s on 16 vCPUs (AMD EPYC).", "HSE06 single point of a crystal (3 atoms): 6 s on 16 vCPUs (AMD EPYC).", "r²SCAN+rVV10 single point of a joined cell (132 atoms): 228 s on 16 vCPUs (Intel Xeon)."]}